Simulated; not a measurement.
{"reaction": "ZrCp2(NMe2)2 → ZrCp2(NMe2) + NMe2", "what": "Loss of NMe2 from bis(cyclopentadienyl)bis(dimethylamido)zirconium as a radical, in the gas", "ligands": {"Cp": "cyclopentadienyl", "NMe2": "dimethylamido"}, "about": "Each species is calculated as one uncharged molecule in vacuum, in its lowest form found, whatever its form in a real solid, liquid or vapour. Molecules are chosen to fill series, and some have never been made.", "series": ["Loss of NMe2 from MCp2(NMe2)2 as a radical, in the gas", "Loss of X from ZrCp2X2 as a radical, in the gas", "Loss of NMe2 from Zr(NMe2)2Z2 as a radical, in the gas", "Loss of NMe2 from Zr(NMe2)ₙCp₄₋ₙ as a radical, in the gas"], "method": {"program": "The DFT code, in Gaussian basis sets, with all electrons and scalar relativity (X2C).", "structures": "Shapes, conformers and spins were searched with the learned potential OrbMol-v2. The lowest few of each spin were then relaxed in PBE0-D3(BJ), which also gave the harmonic vibrations. That used x2c-TZVPPall on C and H, and the energies' basis on other atoms.", "energies": "Single points on those structures, each with a search for lower electronic states, in x2c-TZVPPall (quadruple zeta from K on) with added diffuse functions, and with no counterpoise correction. Open shells are unrestricted, and so is a singlet where that lowers it. Each species has the spin that is lowest in ωB97M-V, which is the main method. ωB97M(2) is a double hybrid. Its second-order term can fail badly for a partly filled d shell, above all in the first row.", "thermal_terms": "An ideal gas at 1 bar, of rigid rotors with PBE0-D3(BJ)'s unscaled harmonic vibrations. The entropy of modes under about 100 cm⁻¹ is damped by Grimme's formula. Only one conformer counts, so entropies and free energies of floppy molecules are rough. All the methods share these terms, and the spin–orbit shift.", "charges_and_bond_orders": "Intrinsic charges and spin populations come from the DFT code's own form of intrinsic atomic orbitals, and bond orders are Wiberg–Mayer indices in similar orbitals.", "spin_orbit_coupling": "Its shift is that of self-consistent two-component PBE0, in a triple-zeta basis with spin–orbit core potentials on heavy atoms. A light degenerate radical has its first-order lowering instead, and a free F, Cl or Br atom has its hydride's shift plus that lowering (an atom's from the DFT code's built-in PBE atom)."}, "check_against_measurements": "This reaction counts as unchecked, as the check had too few cases like it. On 30 measured transition metals' bond enthalpies (nearly all to F, Cl or methyl, and none of them to Zr or Hf), ωB97M-V is off by a mean of 18 kJ/mol (4.8%), and passes the marks that were set beforehand.", "check_of_the_search": "Of 139 random reactions that were searched again, with 2.5 times the effort and other random starts, 0 of 263 species and 2 of 32 saddles came out over 4 kJ/mol lower. The largest fall in a barrier was 41 kJ/mol (13%). The reaction enthalpies moved by a mean of 0.1 kJ/mol (0.04%). That leaves out 1 whose repeat hadn't ended.", "products_less_reactants": {"enthalpy_at_298_K_kJ_per_mol": {"ωB97M-V": 284.4, "PBE0-D3(BJ)": 270.2, "r²SCAN-D4": 265.4, "ωB97M(2)": 293.1}, "agreement": "The 4 values agree on its sign. They span 28 kJ/mol, or 10% of ωB97M-V's.", "no_value": {"CCSD(T)": "A run failed, or lacked memory."}, "its_parts_kJ_per_mol": {"ωB97M-V electronic energy": 295.9, "spin–orbit shift": 0.0, "PBE0-D3(BJ) zero-point energy": -13.6, "heating to 298 K": 2.2}, "PBE0-D3(BJ)_entropy_at_298_K_J_per_mol_K": 202, "ωB97M-V_Gibbs_energy_at_1_bar_kJ_per_mol": {"298 K": 224, "500 K": 184, "700 K": 144}, "D3(BJ)_dispersion's_part_of_PBE0's_value_kJ_per_mol": 30.5}, "the_broken_bond_in_PBE0-D3(BJ)": {"ligand": "NMe2", "distances_Å": {"Zr–N": 2.088}, "bond_order": 0.92, "relaxed_force_constant_N_per_m": 236, "ligand's_intrinsic_charge_e": -0.33, "ligand's_Bader_charge_e": -0.58, "electronic_energy_to_part_the_unrelaxed_fragments_kJ_per_mol": 331, "their_relaxation_afterwards_kJ_per_mol": {"the rest": -47, "the ligand": -2}}, "ceilings_on_the_rate": {"method": "A rough ceiling, as no path was searched: the equilibrium constant, times the rate at which the two products would rejoin if every collision of hard spheres 5 Å across did so, and at most kT/h. A barrier to rejoining, a change of spin or the need to line up makes the real rate lower, perhaps by powers of ten. It's the forward rate alone, in the high-pressure limit, so a small molecule at a reactor's pressure can be far slower, and a surface far faster. The rates aren't checked against measurements, and an error of 10 kJ/mol changes one 8-fold at 300 °C. The methods share their entropies, whose error can be tenfold too, and isn't in the spread.", "200 °C": {"log10_of_the_rate_per_s": {"ωB97M-V": -11.1, "PBE0-D3(BJ)": -9.5, "r²SCAN-D4": -9.0, "ωB97M(2)": -12.0}, "spread_across_methods_in_powers_of_ten": 3.1, "in_ωB97M-V": {"set_by": "the products' parting", "ΔH_kJ_per_mol": 283, "log10_of_the_prefactor_of_exp(−ΔH/RT)_per_s": 20.2}}, "300 °C": {"log10_of_the_rate_per_s": {"ωB97M-V": -5.7, "PBE0-D3(BJ)": -4.4, "r²SCAN-D4": -3.9, "ωB97M(2)": -6.5}, "spread_across_methods_in_powers_of_ten": 2.5, "in_ωB97M-V": {"set_by": "the products' parting", "ΔH_kJ_per_mol": 282, "log10_of_the_prefactor_of_exp(−ΔH/RT)_per_s": 20.0}}, "400 °C": {"log10_of_the_rate_per_s": {"ωB97M-V": -1.9, "PBE0-D3(BJ)": -0.8, "r²SCAN-D4": -0.4, "ωB97M(2)": -2.6}, "spread_across_methods_in_powers_of_ten": 2.2, "in_ωB97M-V": {"set_by": "the products' parting", "ΔH_kJ_per_mol": 281, "log10_of_the_prefactor_of_exp(−ΔH/RT)_per_s": 19.9}}}, "species": [{"species": "ZrCp2(NMe2)2", "name": "bis(cyclopentadienyl)bis(dimethylamido)zirconium", "formula": "C14H22N2Zr", "spin": "singlet", "starts_relaxed": {"by the learned potential": 32, "by DFT, until clearly higher": 1}, "in_PBE0-D3(BJ)": {"bonds_to_the_centre": [{"ligand": "Cp", "count": 2, "binds": "by 5 of its 5 possible donor atoms", "distances_Å": {"Zr–C": [2.536, 2.55, 2.564, 2.582, 2.587]}, "sum_of_those_bonds'_orders": 1.1, "ligand's_intrinsic_charge_e": -0.33}, {"ligand": "NMe2", "count": 2, "distances_Å": {"Zr–N": 2.088}, "bond_order": 0.92, "relaxed_force_constant_N_per_m": 236, "ligand's_intrinsic_charge_e": -0.33}], "angles_degrees": {"Cp–Zr–Cp": [125], "Cp–Zr–N": [106, 111], "N–Zr–N": [95]}, "centre's_charge_e": {"intrinsic": 1.32, "Bader": 2.24}, "dipole_moment_D": 0.66, "highest_filled_level_eV": -5.26, "orbital_gap_eV": 4.73, "zero_point_energy_kJ_per_mol": 873.8, "entropy_at_298_K_J_per_mol_K": 571, "strongest_harmonic_infrared_bands_[cm⁻¹,km/mol]": [[810, 206], [818, 160], [987, 167], [2948, 508], [2977, 181]], "atoms_Å": "Zr 0.000 0.000 0.000; C -1.734 -0.439 1.869; C -1.595 0.954 1.793; C -2.096 1.376 0.536; C -2.534 0.239 -0.158; C -2.284 -0.891 0.651; H -1.447 -1.055 2.705; H -1.196 1.587 2.570; H -2.123 2.391 0.173; H -2.952 0.223 -1.152; H -2.501 -1.916 0.390; C 1.436 -1.190 1.720; C 2.331 -0.737 0.726; C 2.066 -1.448 -0.453; C 1.019 -2.364 -0.185; C 0.651 -2.220 1.160; H 1.384 -0.829 2.736; H 3.062 0.047 0.845; H 2.560 -1.311 -1.402; H 0.590 -3.070 -0.879; H -0.115 -2.783 1.667; C 0.090 -1.113 -3.074; N -0.142 -0.101 -2.080; C -0.759 1.042 -2.713; H 0.621 -1.971 -2.668; H 0.689 -0.717 -3.909; H -0.850 -1.484 -3.515; H -0.133 1.417 -3.536; H -0.892 1.865 -2.010; H -1.743 0.801 -3.148; C 0.709 3.082 0.828; N 0.873 1.896 0.035; C 2.025 2.062 -0.822; H -0.187 3.044 1.442; H 0.636 3.977 0.190; H 1.565 3.251 1.502; H 2.959 2.186 -0.250; H 1.917 2.959 -1.450; H 2.149 1.212 -1.494"}}, {"species": "ZrCp2(NMe2)", "name": "bis(cyclopentadienyl)(dimethylamido)zirconium", "formula": "C12H16NZr", "spin": "doublet", "⟨S²⟩_in_ωB97M-V": 0.753, "starts_relaxed": {"by the learned potential": 32, "by DFT, until clearly higher": 1}, "in_PBE0-D3(BJ)": {"bonds_to_the_centre": [{"ligand": "Cp", "count": 2, "binds": "by 5 of its 5 possible donor atoms", "distances_Å": {"Zr–C": [2.487, 2.504, 2.514, 2.521, 2.527]}, "sum_of_those_bonds'_orders": 1.25, "ligand's_intrinsic_charge_e": -0.36}, {"ligand": "NMe2", "count": 1, "distances_Å": {"Zr–N": 2.096}, "bond_order": 0.95, "relaxed_force_constant_N_per_m": 239, "ligand's_intrinsic_charge_e": -0.33}], "angles_degrees": {"Cp–Zr–Cp": [132], "Cp–Zr–N": [114]}, "centre's_charge_e": {"intrinsic": 1.03, "Bader": 1.8}, "centre's_intrinsic_spin_population": 0.96, "dipole_moment_D": 0.4, "highest_filled_level_eV": -4.07, "orbital_gap_eV": 3.09, "zero_point_energy_kJ_per_mol": 657.4, "entropy_at_298_K_J_per_mol_K": 494, "strongest_harmonic_infrared_bands_[cm⁻¹,km/mol]": [[788, 120], [805, 134], [998, 135], [2960, 312], [2989, 94]], "atoms_Å": "Zr 0.000 0.000 0.000; C 0.777 2.122 1.036; C 0.397 2.466 -0.281; C 1.274 1.827 -1.180; C 2.228 1.115 -0.421; C 1.924 1.296 0.941; H 0.320 2.475 1.947; H -0.440 3.092 -0.550; H 1.241 1.888 -2.257; H 3.039 0.528 -0.826; H 2.455 0.862 1.775; C -1.818 -1.516 -0.821; C -1.525 -0.608 -1.869; C -1.942 0.674 -1.443; C -2.451 0.565 -0.133; C -2.387 -0.793 0.244; H -1.616 -2.575 -0.836; H -1.118 -0.860 -2.835; H -1.860 1.584 -2.017; H -2.843 1.371 0.468; H -2.711 -1.196 1.192; C 2.236 -1.947 1.127; N 0.828 -1.687 0.928; C 0.099 -2.805 1.484; H 2.863 -1.176 0.685; H 2.527 -2.905 0.669; H 2.489 -2.020 2.197; H 0.347 -3.747 0.970; H -0.977 -2.663 1.426; H 0.351 -2.950 2.545"}}, {"species": "NMe2", "name": "dimethylaminyl radical", "formula": "C2H6N", "smiles": "C[N]C", "spin": "doublet", "⟨S²⟩_in_ωB97M-V": 0.754}], "run_times": ["search over shapes, conformers and spins, with the learned potential OrbMol-v2, 3 runs (9 to 39 atoms): 11 to 583 s each on 4 vCPUs (AMD EPYC).", "PBE0-D3(BJ) relaxations and vibrations, in the DFT code, 2 runs (30 to 39 atoms): 646 to 808 s each on 16 vCPUs (AMD EPYC).", "single points in four functionals, with PBE0's charges and bond orders, in the DFT code, 2 runs (30 to 39 atoms): 371 to 523 s each on 16 vCPUs (AMD EPYC).", "PBE0-D3(BJ) relaxations and vibrations, in the DFT code (9 atoms): 16 s on 4 vCPUs (AMD EPYC).", "single points in four functionals, with PBE0's charges and bond orders, in the DFT code (9 atoms): 31 s on 4 vCPUs (AMD EPYC).", "PBE0 single points without and with spin–orbit coupling, in the DFT code, 2 runs (30 to 39 atoms): 42 to 245 s each on 16 vCPUs (AMD EPYC).", "CCSD(T) in a triple-zeta basis, and MP2 in a quadruple-zeta one, in the DFT code (39 atoms): 177 s on one H200.", "CCSD(T), not tried on CPUs once it had given no value on a GPU: 2 s on 4 vCPUs (AMD EPYC).", "PBE0 single points without and with spin–orbit coupling, in the DFT code (9 atoms): 23 s on 4 vCPUs (AMD EPYC).", "CCSD(T) in a triple-zeta basis, and MP2 in a quadruple-zeta one, in the DFT code (9 atoms): 28 s on 8 vCPUs (AMD EPYC).", "PBE0-D3(BJ) single points of the two unrelaxed fragments, in the DFT code (30 atoms): 34 s on 16 vCPUs (AMD EPYC)."]}